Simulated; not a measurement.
{"formula": "Cu2InGaO4", "space_group": "P-3m1", "property": "point defect", "of": {"defect": "N on O's site", "site": ["O", "2d", "1/3", "2/3", 0.4177]}, "method": {"name": "HSE06 supercell at one k-point, with the atoms held where r²SCAN left them after a search in PBEsol, and corrected for its size", "program": "VASP 6.6.1, with our DFT code for the band gap and the permittivities, and pydefect 0.10.1 for the correction", "known_error": "Only two deep acceptors' levels were checked, which were 0.06 and 0.13 eV deeper than measured; it binds localised holes less deeply than our study in r²SCAN, by up to 2 eV in the widest gaps."}, "notes": ["Charges from +1 to −1 were calculated, in a supercell of 96 atoms whose images lie 10.9 Å apart. There, at one mean-value k-point, away from Γ, VASP relaxed nine defect structures with PBEsol, and then, with r²SCAN, the best at each charge that the defect held. A relaxation stops, often at its first step in the second functional, once it is predicted to gain under 4 meV more in the first or 8 meV in the second, and that gain is counted. One that runs out of steps may have up to 50 meV left. The size correction (after Kumagai and Oba) uses a static permittivity of 6.7 to 11.0 by axis. Of two sites it is on the one that is lowest at a charge of −1, by 0.18 eV in PBEsol. Its other charges were started only there, and on another site its levels may differ.", "Only the nearest neighbours are listed, so longer bonds may be left out.", "The remaining notes are on the crystal's structure and ground state.", "r²SCAN binds monovalent Cu in oxides too weakly against divalent Cu and the metal, by about 0.1 eV for each Cu atom in our test against measurement. So it makes Cu₂O unstable against CuO and Cu, though the real one is stable.", "r²SCAN puts Cu's and Ag's filled d levels too high, so such a compound's gap is typically 0.8 to 1.5 eV too narrow, and can close."], "values": {"host_band_gap_eV": 1.86, "stable_charges": [0, -1], "further_charges_may_be_stable": true, "transition_levels": [{"charges": "0/-1", "above_valence_band_eV": 0.55, "below_conduction_band_eV": 1.31}]}, "structure": {"cell": {"a": 3.132, "c": 11.548}, "sites": [["Cu", "2d", "1/3", "2/3", 0.2584], ["In", "1a", 0, 0, 0], ["Ga", "1b", 0, 0, 0.5], ["O", "2d", "1/3", "2/3", 0.0992], ["O", "2d", "1/3", "2/3", 0.4177]], "relaxed_in": "r²SCAN", "starting_structure": "a calculated one from the Open Quantum Materials Database"}, "ground_state": {"method": "r²SCAN", "program": "our DFT code", "energy_above_hull_meV_per_atom": 66, "magnetic_order": "none"}, "notes_on_the_results": {"notes": ["VASP then ran HSE06 on three of the defect's structures and on the perfect cell, with the atoms held. Those are the states that were stable in r²SCAN or might become so, and the hybrid hasn't tested any other charge. The valence-band top is the perfect cell's highest level, moved by r²SCAN's step from its k-point to the true top, and the gap of 1.9 eV is HSE06's by our DFT code.", "As the Fermi level rises through the gap, the defect's charge goes from 0 to −1. (0/−1) lies 0.55 eV above the valence-band top and 1.31 eV below the conduction-band bottom. No positive state was found to be stable in the gap (but no starting structure put a second hole into the first one's distortion).", "Counting from the valence-band top, the study from r²SCAN's energies, in the same gap, has (0/−1) at 0.62 eV. That study's energy at a charge of 0 isn't plain r²SCAN's, whose self-interaction tends to spread a carrier. The trapped hole's energy is taken from its orbital, as calculated in the same structure without that carrier.", "At a charge of −1, it has 1 Cu at 1.82 Å and 3 Ga at 1.97 Å, where O had 1 Cu at 1.84 Å and 3 Ga at 2.04 Å. At a charge of 0, with one unpaired electron and 38% of the atoms' spin on one Cu, it has 1 Cu at 1.81 Å and 3 Ga at 1.99 Å, where O had 1 Cu at 1.84 Å and 3 Ga at 2.04 Å.", "With self-interaction taken out, the study in r²SCAN traps a hole 0.62 eV from the valence-band top, at a charge of 0. Methods can differ by half an eV or more on such a carrier, even on one structure."]}, "run_times": {"this_property": ["Our DFT code, r²SCAN single point (8 atoms, 144 k-points): 7 s on 4 vCPUs (Intel Xeon Platinum 8488C).", "Our DFT code, HSE06 single point with band energies (8 atoms, 225 k-points, bands at 3 k-points): 48 s on 16 vCPUs (AMD EPYC).", "Our DFT code, r²SCAN single point with band energies (8 atoms, 225 k-points, bands at 4 k-points): 7 s on 4 vCPUs (AMD EPYC).", "Our DFT code, r²SCAN DFPT Γ-point phonons, permittivity and Born charges with their ground state (8 atoms, 225 k-points, further k-points of its own for the field's response): 33 s on 16 vCPUs (AMD EPYC).", "pydefect, finite-size charge corrections, 13 runs: 2 to 5 s each on 4 vCPUs, summing to 34 s.", "Its runs, timed or not, include those on the perfect crystal, and the semilocal search for the defect's structures."]}}